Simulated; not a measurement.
{"formula": "PdPBr3", "space_group": "C2/m", "property": "spin–orbit splittings at the band edges", "method": {"name": "r²SCAN with spin–orbit coupling", "program": "dft", "known_error": "In our tests on 11 semiconductors with no atom heavier than tellurium, r²SCAN's split-off energies were typically 5% under the measured ones (in Carrier and Wei, arXiv:cond-mat/0403409), while its gaps are usually too narrow, and its spin splittings have had only one test against measurement (Sakano et al., arXiv:1205.3005)."}, "notes": ["The bands, and so the gap, were made self-consistent with spin–orbit coupling, with no atom moved.", "The crystal has an inversion, which with time reversal keeps every level twofold, so no band's spins are split.", "Coordinates of k are in the reciprocal axes of the conventional cell.", "The remaining notes are on the crystal's structure and ground state.", "In our tests on compounds of Rh, Ir, Pd, Pt or Au with oxygen or a halogen, the gap in r²SCAN+rVV10 was typically 30 to 50% narrower than HSE06's, which may itself be too wide."], "structure": {"cell": {"a": 10.491, "b": 7.16, "c": 9.003, "beta": 118.3}, "sites": [["Pd", "4g", 0, 0.2491, 0], ["P", "4i", 0.0146, 0, 0.1558], ["Br", "4i", 0.146, 0, 0.7522], ["Br", "4i", 0.2249, 0, 0.3881], ["Br", "4i", 0.4928, 0, 0.1961]], "relaxed_in": "r²SCAN+rVV10", "starting_structure": "a calculated one from the Alexandria database"}, "values": {"r²SCAN_gap_without_the_coupling_eV": 1.38, "r²SCAN_gap_with_the_coupling_eV": 1.38, "valence_top_at": "zone-boundary point k = (1, 0, −0.5)", "conduction_bottom_at": "near k = (0.01, 0.45, −0.5)", "valence_spin_splitting_meV": 0, "valence_spin_splitting_coefficient_α_eV_Å": 0, "conduction_spin_splitting_meV": 0, "conduction_spin_splitting_coefficient_α_eV_Å": 0}, "ground_state": {"method": "r²SCAN+rVV10", "program": "dft", "energy_above_hull_meV_per_atom": 0, "magnetic_order": "none"}, "notes_on_the_results": {"notes": ["Without the coupling, neither edge is a threefold level that lies clear of the other bands, so no split-off energy is given.", "The remaining notes are on the crystal's structure and ground state.", "The crystal's relaxation began in space group P-1 with 10 atoms in the primitive cell, and ended within 0.03 Å of the higher symmetry of space group C2/m."]}, "run_times": {"this_property": ["r²SCAN single point (10 atoms, 48 k-points): 13 s on 4 vCPUs (Intel Xeon).", "r²SCAN single point (10 atoms, 144 k-points): 13 s on 16 vCPUs (Intel Xeon).", "r²SCAN single point with band energies, 2 runs (10 atoms, 48 k-points): 7 s (bands at 60 k-points) and 11 s (bands at 146 k-points) on 16 vCPUs (Intel Xeon).", "r²SCAN single point with band energies (10 atoms, 48 k-points, bands at 30 k-points): 17 s on 4 vCPUs (Intel Xeon).", "r²SCAN+SOC single point with band energies (10 atoms, 48 k-points, with a search for the band edges over many further k-points): 68 s on 16 vCPUs (Intel Xeon).", "Together these used 28 vCPU-minutes."]}}